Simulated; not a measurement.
{"material": "amorphous B₃₁Si₂₆Al₂₄Ti₁₉ oxide", "family": "silicate glasses and oxynitrides", "design": {"base": "Si", "second": "B", "second_percent": 31, "third": "Al", "third_percent": 24, "fourth": "Ti", "fourth_percent": 19, "nitrogen": 0}, "nominal_atomic_percent": {"Al": 8.81, "B": 11.38, "O": 63.3, "Si": 9.54, "Ti": 6.97}, "method": "One cell of this glass, which learned potentials quenched from the melt and DFT then relaxed. One cell's values scatter about the glass's. Springs kept the hot anions from pairing. So fast a quench leaves more disorder than a real glass has, and the composition may really crystallise or unmix. VASP then calculated the cells in r²SCAN+rVV10 at one k-point, without spin. A cell counts as relaxed if no force is over 0.15 eV/Å. A learned potential proposes how the ions follow a strain or a field, and directions in which it slides are pinned. That can leave one cell's modulus a fifth too high. The moduli are Voigt's averages, an upper bound. Neighbours are counted within 1.32 times the cation's usual distance to its three nearest anions, and their means are over the cations. The mean bond length averages each kind of bond's median. The formation energy is from the elements' crystals and molecules, whose runs had their own cutoff and k-meshes, with no correction. The electrons' responses are plain r²SCAN's. The spectrum is of independent electrons on a finer mesh, with the empty bands raised by HSE06's shift. Tauc's line is fitted where α is 30,000 to 200,000 per cm, and no gap is given where it ends well below the cells' lowest transitions. The index is at 633 nm, from ε∞ in a finite field, with that spectrum's dispersion.", "check_against_measurements": {"summary": "Against measurements on dense films and bulk glasses of oxides and oxynitrides, this method's mean error, and its root-mean-square error in a change, were: density 1% low and 5% (45 cases); Young's modulus 18% low and 21% (29 cases); index 1% high and 3% (34 cases); dielectric constant κ 3% low and 37% (76 cases); Tauc gap 13% low and 23% (31 cases, and 1 with no value). Over amorphous materials of all sorts, they were 1% high and 2% for 50 bond lengths, and 1% high and 13% for 53 coordination numbers. No formation energy or thermal conductivity was compared.", "properties": {"density": {"bar": "met", "least_change_taken_as_resolved": "12%"}, "Young's modulus": {"bar": "missed, with an error in a change of 21% (23% among films), against a bar of 11% and 64% for predicting no change", "least_change_taken_as_resolved": "26%"}, "refractive index": {"bar": "missed, with an error in a change of 4.1% among films, against a bar of 3.5% and 19% for predicting no change", "least_change_taken_as_resolved": "7%"}, "dielectric constant κ": {"bar": "missed, with an error in a change of 37% (45% among films), against a bar of 15% and 90% for predicting no change", "least_change_taken_as_resolved": "57%"}, "Tauc gap": {"bar": "missed, with an error in a change of 23%, against a bar of 9% and 39% for predicting no change", "least_change_taken_as_resolved": "26%"}, "mean bond length": {"bar": "missed, with an error in a change of 2.7% among films, against a bar of 2% and 22% for predicting no change", "least_change_taken_as_resolved": "4%"}, "mean coordination number": {"bar": "missed, with an error in a change of 13% (15% among films), against a bar of 10% and 69% for predicting no change", "least_change_taken_as_resolved": "17%"}}}, "atoms_in_the_cell": {"Al": 9, "B": 11, "O": 64, "Si": 10, "Ti": 7}, "density_g_per_cm3": 2.427, "youngs_modulus_gpa": 56.142, "mean_coordination": 3.946, "mean_bond_length_angstrom": 1.657, "formation_energy_ev_per_atom": -2.919, "static_dielectric_constant": 5.564, "refractive_index": 1.617, "tauc_gap_ev": 4.777, "bulk_modulus_gpa": 39.818, "shear_modulus_gpa": 22.19, "electronic_dielectric_constant": 2.556, "hse06_gap_between_levels_at_gamma_ev": 4.484, "failures": [], "structure_from_the_learned_potential": {"cubic_cell_side_angstrom": 11.089, "positions_angstrom": {"Al": [[2.489, 1.833, 0.7], [7.501, 0.471, 2.01], [5.7, 2.622, 10.531], [6.039, 6.361, 4.06], [6.448, 5.932, 0.642], [8.52, 8.773, 1.321], [7.141, 0.91, 8.007], [2.399, 9.83, 1.844], [9.887, 2.481, 6.826]], "B": [[0.11, 9.11, 0.093], [0.266, 1.055, 8.745], [1.299, 8.392, 8.989], [7.953, 6.317, 2.38], [4.498, 9.822, 9.688], [3.308, 5.788, 5.168], [4.827, 7.245, 9.918], [6.41, 3.558, 4.272], [4.097, 0.341, 0.052], [6.117, 3.045, 1.806], [9.009, 8.078, 3.812]], "O": [[3.913, 10.658, 8.773], [2.871, 2.381, 7.14], [2.006, 9.011, 8.029], [11.084, 2.159, 8.014], [4.454, 8.505, 9.526], [5.183, 3.714, 9.257], [0.012, 6.916, 6.174], [8.809, 5.206, 2.138], [8.396, 8.066, 9.397], [6.78, 4.747, 4.857], [6.185, 0.444, 6.66], [1.062, 9.057, 0.999], [2.758, 10.939, 6.433], [1.867, 10.742, 3.184], [6.671, 2.478, 5.127], [4.0, 9.246, 2.238], [5.919, 11.079, 3.941], [9.472, 8.718, 2.747], [7.11, 5.537, 10.045], [1.473, 4.588, 8.767], [8.174, 6.956, 3.671], [10.375, 0.456, 9.533], [8.387, 0.82, 3.416], [10.09, 8.998, 7.525], [3.324, 5.158, 6.423], [0.398, 9.109, 9.78], [9.45, 2.96, 10.602], [8.546, 6.945, 6.985], [5.1, 6.89, 0.087], [8.618, 0.532, 0.637], [9.924, 1.396, 5.516], [2.851, 0.032, 0.56], [2.341, 2.108, 2.36], [1.712, 1.712, 4.872], [10.664, 5.523, 3.995], [9.327, 8.536, 5.056], [4.937, 6.369, 8.848], [6.396, 1.766, 1.423], [9.223, 3.231, 3.82], [9.312, 4.151, 6.41], [5.844, 3.411, 3.078], [2.076, 6.183, 4.667], [0.799, 4.343, 6.024], [0.377, 5.343, 10.982], [4.424, 5.951, 4.482], [5.904, 8.131, 4.094], [6.947, 5.039, 7.699], [8.149, 2.264, 7.445], [9.811, 9.228, 0.146], [4.187, 1.733, 11.017], [10.952, 1.322, 3.069], [6.513, 5.884, 2.425], [1.478, 0.431, 8.713], [1.442, 7.08, 9.205], [10.986, 3.787, 2.034], [5.988, 3.913, 0.73], [10.137, 5.87, 8.887], [5.02, 10.502, 10.787], [8.169, 10.788, 8.782], [7.078, 9.809, 1.802], [1.236, 2.515, 10.869], [6.873, 1.637, 9.658], [7.884, 7.132, 1.118], [4.301, 1.553, 5.117]], "Si": [[5.907, 5.086, 8.968], [9.783, 7.833, 6.409], [1.452, 1.186, 3.354], [9.639, 1.63, 3.96], [2.507, 10.548, 7.961], [9.914, 4.465, 3.033], [0.583, 5.738, 9.446], [0.609, 5.751, 5.205], [5.801, 0.99, 5.205], [2.902, 1.371, 5.879]], "Ti": [[7.637, 3.858, 6.453], [5.579, 9.457, 3.03], [8.443, 6.408, 8.713], [9.479, 9.559, 9.129], [11.008, 3.612, 0.273], [2.143, 4.037, 7.192], [8.777, 1.322, 10.22]]}}, "structure_relaxed_by_dft": {"cubic_cell_side_angstrom": 11.106, "positions_angstrom": {"Al": [[2.476, 1.84, 0.691], [7.527, 0.478, 1.975], [5.711, 2.628, 10.547], [6.084, 6.379, 4.064], [6.467, 5.933, 0.642], [8.516, 8.783, 1.323], [7.144, 0.911, 8.02], [2.398, 9.854, 1.837], [9.893, 2.463, 6.838]], "B": [[0.089, 9.131, 0.102], [0.257, 1.044, 8.773], [1.291, 8.403, 9.013], [7.971, 6.31, 2.387], [4.51, 9.849, 9.704], [3.34, 5.815, 5.201], [4.86, 7.264, 9.925], [6.431, 3.555, 4.274], [4.099, 0.359, 0.049], [6.15, 3.047, 1.795], [9.0, 8.08, 3.835]], "O": [[3.899, 10.68, 8.8], [2.861, 2.378, 7.151], [1.991, 9.031, 8.052], [11.074, 2.146, 8.037], [4.5, 8.533, 9.538], [5.196, 3.727, 9.277], [0.01, 6.919, 6.187], [8.842, 5.211, 2.145], [8.404, 8.078, 9.412], [6.803, 4.746, 4.855], [6.175, 0.447, 6.68], [1.051, 9.091, 1.005], [2.755, 10.959, 6.443], [1.87, 10.76, 3.185], [6.669, 2.477, 5.141], [4.011, 9.286, 2.224], [5.921, 11.099, 3.955], [9.446, 8.729, 2.764], [7.135, 5.544, 10.06], [1.463, 4.592, 8.786], [8.174, 6.945, 3.692], [10.381, 0.443, 9.559], [8.382, 0.842, 3.396], [10.101, 9.004, 7.547], [3.339, 5.164, 6.451], [0.369, 9.102, 9.803], [9.452, 2.985, 10.594], [8.563, 6.939, 7.006], [5.12, 6.889, 0.08], [8.655, 0.546, 0.62], [9.918, 1.383, 5.523], [2.852, 0.039, 0.559], [2.32, 2.112, 2.352], [1.706, 1.717, 4.873], [10.711, 5.521, 3.995], [9.324, 8.535, 5.08], [4.978, 6.39, 8.848], [6.413, 1.764, 1.394], [9.251, 3.239, 3.834], [9.341, 4.145, 6.435], [5.882, 3.39, 3.074], [2.1, 6.2, 4.697], [0.817, 4.351, 6.038], [0.38, 5.344, 11.012], [4.471, 5.999, 4.534], [5.943, 8.157, 4.05], [6.975, 5.032, 7.711], [8.152, 2.264, 7.444], [9.804, 9.25, 0.158], [4.183, 1.754, 11.035], [10.957, 1.311, 3.082], [6.529, 5.871, 2.427], [1.471, 0.426, 8.73], [1.451, 7.092, 9.24], [11.004, 3.77, 2.029], [6.023, 3.923, 0.723], [10.164, 5.898, 8.912], [5.031, 10.545, 10.799], [8.178, 10.812, 8.788], [7.09, 9.841, 1.781], [1.213, 2.499, 10.868], [6.884, 1.648, 9.664], [7.894, 7.137, 1.127], [4.296, 1.561, 5.127]], "Si": [[5.932, 5.094, 8.978], [9.799, 7.837, 6.432], [1.444, 1.185, 3.357], [9.642, 1.627, 3.965], [2.502, 10.565, 7.974], [9.949, 4.465, 3.037], [0.591, 5.749, 9.473], [0.625, 5.76, 5.219], [5.798, 0.996, 5.221], [2.893, 1.375, 5.887]], "Ti": [[7.66, 3.868, 6.457], [5.59, 9.497, 3.018], [8.463, 6.418, 8.738], [9.48, 9.567, 9.154], [11.013, 3.614, 0.263], [2.156, 4.047, 7.212], [8.792, 1.341, 10.219]]}}, "run_times": ["melt and quench on the learned potential PET-MAD-S 1.6 (with VASP's single points, to correct its pressure), 6 runs (98 to 101 atoms): 7,156 to 10,309 s each on 4 vCPUs (AMD EPYC).", "r²SCAN+rVV10 relaxation in VASP, 6 runs (98 to 101 atoms): 314 to 745 s each on 16 vCPUs (AMD EPYC, Intel Xeon).", "r²SCAN response to a field in VASP, 4 runs (98 to 101 atoms): 777 to 1,940 s each on 16 vCPUs (AMD EPYC, Intel Xeon).", "r²SCAN response to a field in VASP (again, by damped steps, as the Born charges had missed their sum rule), 2 runs (101 atoms): 2,060 to 3,697 s each on 16 vCPUs (AMD EPYC).", "r²SCAN+rVV10 force constants in VASP, 4 runs (98 to 101 atoms): 581 to 1,101 s each on 16 vCPUs (AMD EPYC, Intel Xeon).", "r²SCAN+rVV10 elastic constants in VASP, 6 runs (98 to 101 atoms): 704 to 1,762 s each on 16 vCPUs (AMD EPYC, Intel Xeon).", "HSE06 levels in VASP, 4 runs (98 to 101 atoms): 154 to 353 s each on 16 vCPUs (AMD EPYC, Intel Xeon).", "r²SCAN optical spectrum in VASP, 4 runs (98 to 101 atoms): 406 to 895 s each on 16 vCPUs (AMD EPYC, Intel Xeon)."]}